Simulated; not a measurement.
{"formula": "WSi2O6", "space_group": "C2/c", "property": "band gap and magnetic moments under pressure", "method": {"name": "r²SCAN+U (U = 3 eV on W), from cells of slightly less and more volume with the shape and atoms relaxed, at 0 K", "program": "dft", "known_error": "In our tests of r²SCAN on nine mostly stiff crystals without moments, the gap's dE/d ln V was on average 1.0 eV from the measured one and its dE/dP 7 meV per GPa, though a soft crystal's error per GPa can be many times that, and those tests say nothing of a magnet's slopes."}, "notes": ["The slopes leave out spin–orbit coupling, which can change them.", "The remaining notes are on the crystal's structure and ground state.", "The gap in r²SCAN+U may be too narrow, but a U on Mo or W can also open a gap in a crystal that is really a metal.", "The magnetic orders were compared without spin–orbit coupling, which is strong on W, and can change which is lowest.", "r²SCAN+U can choose the wrong magnetic order, or give one to a crystal that really has none."], "caution": "Some of these results are doubtful; see the notes after them.", "values": {"gap_slope_with_pressure_meV_per_GPa": null, "gap_slope_with_log_volume_eV": null, "least_direct_gap_slope_with_log_volume_eV": null, "log_moment_slope_with_log_volume": 0.06, "hydrostatic_bulk_modulus_GPa": 111}, "structure": {"cell": {"a": 9.724, "b": 9.093, "c": 5.373, "beta": 110.65}, "sites": [["W", "4e", 0, 0.1061, 0.25], ["Si", "8f", 0.1933, 0.4187, 0.2457], ["O", "8f", 0.1237, 0.0641, 0.6352], ["O", "8f", 0.1397, 0.2516, 0.2082], ["O", "8f", 0.1387, 0.4977, 0.4636]], "relaxed_in": "r²SCAN+U (U = 3 eV on W)", "starting_structure": "a calculated one from the Alexandria database"}, "ground_state": {"method": "r²SCAN+U", "program": "dft", "energy_above_hull_meV_per_atom": 84, "band_gap_eV": 1.92, "band_gap_with_spin_orbit_eV": 1.95, "magnetic_order": "ferromagnetic", "kind_of_order_is_decided_in_this_method": false}, "notes_on_the_results": {"notes": ["With 2% less and more volume (steps of 0.02 in ln V), and the shape and atoms relaxed, in the same magnetic order, the pressure changes by +2.26 and −2.16 GPa, which is a bulk modulus of 111 GPa. Each 1% of volume changes a by 0.34%, b by 0.33% and c by 0.28%, and the angles too.", "The r²SCAN+U gap changes by +6 meV when squeezed and by +3 meV when stretched. Those make no single slope. The squeezed side alone gives a dE/d ln V of −0.31 eV and the stretched side 0.16, and neither counts as a result.", "The least direct gap changes by +6 meV when squeezed and by +2 meV when stretched. Those make no single slope. The squeezed side alone gives a dE/d ln V of −0.32 eV and the stretched side 0.11, and neither counts as a result.", "The integral of the spin density's size, which is 0.23 μB per atom, changes by −0.11% when squeezed and by +0.13% when stretched, so d ln m/d ln V is 0.06. The net moment doesn't change.", "In this method a strain lowers the structure's energy, so it is mechanically unstable, and these results are for it with its symmetry kept.", "The remaining notes are on the crystal's structure and ground state.", "Started from a learned potential's guess instead, DFT relaxes the crystal into another form, with space group C2/c and 11.99 Å³ per atom, which is 10 meV per atom lower.", "Another structure of this formula, one from the Materials Project in space group C2/c too, with much the same sites but 3% smaller in volume, lies 10 meV per atom below the crystal.", "The magnetic order is undecided, since the lowest states are too close to rank with confidence.", "The gap depends on the order: in r²SCAN+U and on the same k-points, another state, with opposed spins and no net moment, has a gap that is 0.06 eV wider.", "A U works against bonds between atoms of Mo or W, and favours moments in their place: in our tests with r²SCAN, it removed the pairs of MoO₂'s measured structure, and took the real La₂Mo₂O₇ from 9 to 67 meV per atom above the hull. Here such atoms have moments and lie near enough to bond, so those moments, the structure and any gap may be false, and the crystal may seem more stable than it is."]}, "run_times": {"this_property": ["r²SCAN+U relaxation in a fixed cell, 9 runs (18 atoms, 175 k-points, spin-polarised): from 21 s (3 steps) to 40 s (6 steps) on 16 vCPUs (AMD EPYC), summing to 4.5 min.", "r²SCAN+U single point with band energies, 3 runs (18 atoms, 175 k-points, spin-polarised): from 14 s to 17 s (both of those: bands at 62 k-points) on 16 vCPUs (AMD EPYC), summing to 48 s.", "Together these used 85 vCPU-minutes."]}}